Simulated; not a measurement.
{"formula": "LuC2", "space_group": "I4/mmm", "property": "relaxed structure and ground state", "method": {"name": "MS2", "program": "VASP 6.6.1", "in_general": "The crystal is relaxed with density functional theory in VASP, a plane-wave PAW code, using MS2, a meta-GGA functional, with spin. DFT starts from a learned potential's guess (PET-MAD or PET-OMat) where that lies near the starting structure, and from the starting structure too where the guess goes far. A few collinear magnetic orders are tried wherever a moment survives, and the relaxation keeps the starting symmetry unless such an order lowers it. All this is at 0 K, for perfectly ordered crystals, without zero-point energy, spin–orbit coupling, a Hubbard U or long-range dispersion forces. VASP gives the energies, forces and stresses, and our own optimiser moves the atoms and the cell, with the stress corrected for the finite cutoff. In our tests, runs on one structure settled in states up to 0.17 eV per atom apart, and volumes were up to 8% too small."}, "structure": {"cell": {"a": 3.546, "c": 6.016}, "sites": [["Lu", "2a", 0, 0, 0], ["C", "4e", 0, 0, 0.3922]], "relaxed_in": "MS2", "starting_structure": "a calculated one from the Materials Project", "before_relaxation": {"space_group": "I4/mmm", "cell": {"a": 3.566, "c": 6.058}, "sites": [["Lu", "2a", 0, 0, 0], ["C", "4e", 0, 0, 0.3921]]}}, "values": {"volume_Å3_per_atom": 12.61, "density_g_per_cm3": 8.74, "formation_energy_eV_per_atom": -0.164, "band_gap_eV": 0.0, "magnetic_order": "none"}, "notes_on_the_results": {"notes": ["Relaxed LuC₂: space group I4/mmm, 3 atoms in the primitive cell, 12.61 Å³ per atom, 8.74 g/cm³", "Neighbours: Lu has 10 C (2 at 2.36 and 8 at 2.59 Å) and 4 Lu at 3.55 Å. C has 1 C at 1.30 Å and 5 Lu (1 at 2.36 and 4 at 2.59 Å).", "Formation energy: −0.164 eV per atom, from hcp Lu (space group P6_3/mmc) and graphite (space group P6_3/mmc).", "Magnetism: no moments. No lower state came from starting with parallel spins.", "Band gap (MS2): none, so it is a metal. The density of states at the Fermi level, averaged over about 0.1 eV, is 0.23 per eV per atom."]}, "run_times": {"this_calculation": ["VASP, MS2 single point, 3 runs (3 atoms, light settings): from 38 s (5×5×5 k-mesh, spin-polarised) to 73 s (600 k-points, spin-polarised) on 4 vCPUs, summing to 2.6 min.", "The learned potential PET-OMat, finite-difference Hessian to precondition DFT's relaxation, 2 runs (3 atoms): 9 to 13 s each on 4 vCPUs (AMD EPYC).", "VASP, MS2 relaxation (3 atoms, 576 k-points, 3 steps): 4.2 min on 4 vCPUs (AMD EPYC).", "VASP, MS2 relaxation (3 atoms, 15×15×15 k-mesh, 3 steps): 5.0 min on 16 vCPUs (AMD EPYC).", "VASP, MS2 single point with band energies (3 atoms, 1,152 k-points, bands at 307 k-points): 3.4 min on 4 vCPUs (Intel Xeon).", "Together these used 2.0 vCPU-hours."]}}